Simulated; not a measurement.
{"formula": "Ti2Rh2Sn", "space_group": "P4/mbm", "property": "orbital make-up of the electronic states", "method": {"name": "r²SCAN, with Löwdin's projections of the states", "program": "our DFT code", "known_error": "In our tests on 61 crystals, our DFT code and VASP agreed within 0.05 eV on a centre and 1 point on a share nine times in ten, but another choice of orbitals often changes a share by 10 to 60% of itself, and typically moves a centre by 0.1 eV, or by 0.3 for an early metal's d and 0.7 for a metal's p."}, "notes": ["Our DFT code projects the states on free atoms' orbitals, made orthogonal by Löwdin's method, and our own script averages over energy, so counts and shares are approximate.", "A shell's centre is the mean energy of the middle 80% of its filled states, over all its element's atoms, and its marks are the means around their 10% and 90% points. Its count includes its share of the bonds, so a formally empty shell has one too.", "Energies are from the Fermi level, and states are counted down to −12 eV, or −17 for Ti 3d, Sn 5s and Sn 5p. A shell may have gaps between its marks, so its centre is a mean and needn't be a level. Weight in a distant band can pull a mark far out, and the centre too.", "Densities of states are of both spins, and are converged to about 5%, except beside narrow peaks and in dips. Those at the Fermi level are averaged over about 0.1 eV, so beside a steep edge they take in its tail.", "The rest of the states lies in shells that aren't named, such as most elements' outer s, or in no orbital, as between the atoms. Most metals' empty p shells aren't projected on, so their neighbours' counts and shares take in part of that weight.", "These states are calculated without spin–orbit coupling, which would split Sn 5p."], "structure": {"cell": {"a": 7.362, "c": 3.008}, "sites": [["Ti", "4g", 0.1624, 0.6624, 0], ["Rh", "4h", 0.368, 0.868, 0.5], ["Sn", "2b", 0, 0, 0.5]], "relaxed_in": "r²SCAN", "starting_structure": "a calculated one from the Open Quantum Materials Database"}, "values": {"filled_shells": {"Ti 3d": {"electrons_per_atom": 2.8, "centre_eV": -2.35, "lower_mark_eV": -4.7, "upper_mark_eV": -0.4}, "Rh 4d": {"electrons_per_atom": 8.3, "centre_eV": -3.15, "lower_mark_eV": -4.6, "upper_mark_eV": -1.6}, "Sn 5s": {"electrons_per_atom": 1.4, "centre_eV": -8.12, "lower_mark_eV": -10.1, "upper_mark_eV": -2.7}, "Sn 5p": {"electrons_per_atom": 2.9, "centre_eV": -3.65, "lower_mark_eV": -6.7, "upper_mark_eV": -0.8}}, "states_at_the_fermi_level_per_eV_per_atom": 0.23, "mean_states_per_eV_per_atom_in_ranges_from_the_fermi_level": {"−1.5 to 0 eV": 0.64, "−0.3 to 0 eV": 0.31, "0 to 0.3 eV": 0.52, "0 to 1.5 eV": 1.02}, "shares_at_the_fermi_level_percent": {"Ti 3d": 57, "Rh 4d": 22, "Sn 5p": 8, "Sn 5s": 3, "the rest": 10}, "states_at_the_fermi_level_per_eV_per_atom_of_its_element": {"Ti 3d": 0.33, "Rh 4d": 0.12, "Sn 5s": 0.031, "Sn 5p": 0.097}}, "ground_state": {"method": "r²SCAN", "program": "our DFT code", "energy_above_hull_meV_per_atom": 57, "magnetic_order": "none"}, "notes_on_the_results": {"notes": ["Within 1.5 eV of the Fermi level the density of states, per eV and atom and averaged over about 0.1 eV, is highest (2.01) at +1.30 eV. Within 1.5 eV of the Fermi level it is lowest (0.20) at −0.05 eV."]}, "run_times": {"this_property": ["Our DFT code, r²SCAN single point with density of states (10 atoms, 300 k-points, 1,782-point k-mesh for the density of states): 16 s on 16 vCPUs (AMD EPYC)."]}}